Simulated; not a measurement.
{"formula": "La6BiSb2As3", "space_group": "C2/m", "property": "electric field gradients and quadrupole couplings", "method": {"name": "r²SCAN+rVV10", "program": "dft", "known_error": "In our tests on 74 crystals, 83 quadrupole couplings of various elements lay typically 10% from the measured ones, and within 25% four times in five, though small ones can be far off."}, "notes": ["The gradients are for atoms at rest. Vzz is the tensor's principal value of largest size. A coupling is the size of eQVzz/h, for the isotope's tabulated quadrupole moment Q (Stone, IAEA, INDC(NDS)-0833, 2021, and for Bi arXiv:2503.19488). A site's number counts its element's sites in the structure's order. The gradients are calculated with harder PAW data than usual, which can change the gradients at elements other than Bi by about a tenth.", "Spin–orbit coupling is left out, which can move the gradients at and beside Bi and Sb. In our tests it moved some heavy elements' by next to nothing, and Bi's in Bi₂Se₃ by over half."], "caution": "Some of these results are doubtful; see the notes after them.", "structure": {"cell": {"a": 19.654, "b": 4.49, "c": 9.029, "beta": 103.65}, "sites": [["La", "4i", 0.1638, 0, 0.5913], ["La", "4i", 0.1711, 0, 0.076], ["La", "4i", 0.4967, 0, 0.2613], ["Bi", "2a", 0, 0, 0], ["Sb", "4i", 0.3334, 0, 0.6666], ["As", "2c", 0, 0, 0.5], ["As", "4i", 0.3334, 0, 0.1669]], "relaxed_in": "r²SCAN+rVV10", "starting_structure": "a calculated one from the Alexandria database"}, "values": {"sites": {"La1": {"Vzz_1e21_V_per_m2": 0.35, "asymmetry": 0.18, "isotope": "139La", "quadrupole_coupling_size_MHz": 1.74, "highest_NQR_line_MHz": 0.372}, "La2": {"Vzz_1e21_V_per_m2": 0.4, "asymmetry": 0.07, "isotope": "139La", "quadrupole_coupling_size_MHz": 2.01, "highest_NQR_line_MHz": 0.43}, "La3": {"Vzz_1e21_V_per_m2": 0.48, "asymmetry": 0.55, "isotope": "139La", "quadrupole_coupling_size_MHz": 2.4, "highest_NQR_line_MHz": 0.498}, "Bi": {"Vzz_1e21_V_per_m2": -1.36, "asymmetry": 0.36, "Vzz_axis": "at 50° to its shortest bond (to La)", "isotope": "209Bi", "quadrupole_coupling_size_MHz": 13.9, "highest_NQR_line_MHz": 2.28}, "Sb": {"Vzz_1e21_V_per_m2": 0.11, "asymmetry": 0.72, "isotope": "121Sb", "quadrupole_coupling_size_MHz": 1.42, "highest_NQR_line_MHz": 0.392}, "As1": {"Vzz_1e21_V_per_m2": -0.75, "asymmetry": 0.62, "isotope": "75As", "quadrupole_coupling_size_MHz": 5.67, "highest_NQR_line_MHz": 3.01}, "As2": {"Vzz_1e21_V_per_m2": -0.61, "asymmetry": 0.19, "isotope": "75As", "quadrupole_coupling_size_MHz": 4.59, "highest_NQR_line_MHz": 2.31}}}, "ground_state": {"method": "r²SCAN+rVV10", "program": "dft", "energy_above_hull_meV_per_atom": 19, "magnetic_order": "none"}, "notes_on_the_results": {"notes": ["At Bi, a coarser mesh of k-points changes the gradient by 10%.", "By Löwdin's projections, Bi's p orbital along the axis of Vzz holds 1.28 electrons, and the two across it 1.28 each on average. These counts move charge from anions to cations, so they compare only between sites with like neighbours, and to about 0.03 electron. In our tests an imbalance of under 0.2 electron followed the gradient poorly.", "At La1, La2, La3, Sb, As1 and As2, a coarser mesh of k-points may change the gradient by up to a quarter, or by 0.04 × 10²¹ V/m² where it is small.", "The remaining notes are on the crystal's structure and ground state.", "Spin–orbit coupling takes the ground state's density of states at the Fermi level from 0.07 to 0.10 per eV per atom."]}, "run_times": {"this_property": ["r²SCAN+rVV10 single point with electric field gradients, 2 runs (12 atoms, 800 eV cutoff): 45 s (270 k-points) and 80 s (525 k-points) on 16 vCPUs (AMD EPYC).", "r²SCAN+rVV10 single point (12 atoms, 270 k-points): 30 s on 16 vCPUs (AMD EPYC).", "Together these used 41 vCPU-minutes."]}}